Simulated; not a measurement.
{"formula": "Hf5CN4", "space_group": "R-3m", "property": "surface energy and work function", "of": {"face": "(1 0 -1 10)", "termination": "Hf5CN4, with Hf5CN4 at 2.28 Å beneath it as cut"}, "method": {"name": "r²SCAN on a slab", "program": "dft", "known_error": "In our r²SCAN tests, work functions were 0.2 eV too low on average and up to 0.7 (37 faces of 16 crystals), and five elements' mean surface energies within 21% of measurement; compounds' are untested."}, "notes": ["The surface stress is rough: in our test on one face of a metal, it went from 0.8 to 1.9 N/m with the mesh and the thickness.", "The cut breaks 38.6 Hf–Hf (3.18 to 3.25 Å), 15.5 Hf–N (2.26 to 2.32 Å) and 3.9 Hf–C (2.26 Å) bonds per nm², for the two new faces together.", "The slab is bare and stoichiometric. A learned potential (PET-OMat) chose its cut and starting positions, from which r²SCAN relaxed it. A reconstruction may have been missed, and no other thickness was tried.", "The values leave out spin–orbit coupling.", "The remaining notes are on the crystal's structure and ground state.", "Another structure of this formula, one from Alexandria in space group I4/m, lies 16 meV per atom below the crystal."], "values": {"surface_energy_J_per_m2": 1.71, "work_function_eV": 2.31, "tensile_surface_stress_averaged_over_directions_N_per_m": 4.1, "outer_atoms_move_out_from_slab_middle_A": {"N": 0.04, "Hf": {"least": -0.16, "greatest": -0.04}, "C": 0.08}}, "structure": {"cell": {"a": 3.221, "c": 39.337}, "sites": [["Hf", "3a", 0, 0, 0], ["Hf", "6c", 0, 0, 0.1995], ["Hf", "6c", 0, 0, 0.3992], ["C", "3b", 0, 0, 0.5], ["N", "6c", 0, 0, 0.0984], ["N", "6c", 0, 0, 0.2999]], "relaxed_in": "r²SCAN", "starting_structure": "a calculated one, made by putting other elements into a structure from the Materials Project or the Crystallography Open Database and relaxing it with the learned potential PET-OMat", "slab": {"atoms": 50, "thickness_A": 11.4, "surface_cell": {"a": 3.22, "b": 16.07, "gamma": 90.0}}}, "ground_state": {"method": "r²SCAN", "program": "dft", "energy_above_hull_meV_per_atom": 28, "magnetic_order": "none"}, "run_times": {"this_property": ["The learned potential PET-OMat, first guess at the structure, which DFT may not use (10 atoms): 9 s on 4 vCPUs (AMD EPYC).", "The learned potential PET-OMat, screening and relaxations of candidate slabs, 3 runs (at most 112 atoms): from 36 s (1 face) to 2.2 min (14 faces) on 16 vCPUs (AMD EPYC), summing to 4.6 min.", "r²SCAN relaxation in a fixed cell, 5 runs (cell with vacuum): from 11 s (10 atoms, 144 k-points, 5 steps) to 3.2 min (80 atoms, 24 k-points, 7 steps) on 16 vCPUs (AMD EPYC), summing to 7.5 min.", "r²SCAN single point, 9 runs: from 17 s (10 atoms, 1,445 k-points) to 2.5 min (80 atoms, 51 k-points, cell with vacuum) on 16 vCPUs (AMD EPYC), summing to 12 min.", "r²SCAN single point (10 atoms, 289 k-points, cell with vacuum): 25 s on 4 vCPUs (AMD EPYC).", "Together these used 6.5 vCPU-hours.", "These runs were for 5 cuts of its faces together."]}}